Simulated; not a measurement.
{"formula": "MoSe2", "space_group": "R3m", "property": "thermal expansion", "method": {"name": "the quasi-harmonic approximation to first order (Grüneisen's relation), by finite displacements in r²SCAN+rVV10", "program": "The DFT code for the forces and stresses, with our own scripts for the phonons and their sums", "known_error": "In our test of r²SCAN+rVV10 on four simple layered crystals, none of them a halide, a metal or a magnet, the mean coefficient was up to 15% from the measured one, and an axis's up to a third."}, "notes": ["The phonons are frozen waves at the 10 distinct wavevectors of a superlattice 16.2 Å across, in supercells of up to 30 atoms, with the crystal pulled and pushed by up to 0.8%. The modes that bend and part the layers lie in a small part of the zone, so our own scripts interpolate the force constants to a dense mesh, leaving out the long-range field of any polar mode.", "The modes and the stiffness are kept as at 0 K, so above 300 K a real crystal's coefficient usually rises further than these do.", "The full quasi-harmonic approximation, which lets the crystal soften as it swells, tends to overshoot in insulators. Here the full approximation takes each frequency as a straight line in the strain. In our test on seven cubic crystals, a fifth to a third of its rise over the first-order value came from that simplification.", "The listed modes are at the volume of 0 K, and their Grüneisen parameters are for pressure from all sides. A single mode's is less sure than a group's, above all at a low frequency.", "Left out are defects, melting and other changes of phase, and any anharmonicity beyond the modes' shift with strain.", "A mean coefficient is over the directions, and at one temperature unless a range is named. The bulk moduli are Reuss's bound. Those at 0 and 300 K are the static lattice's at those temperatures' volumes, so they have only the softening that comes from swelling. The modes are grouped by frequency, and their Grüneisen parameters are weighted by heat capacity. Those, the thermal pressures and any compliances are at the volume of 0 K with zero-point motion, and the mean coefficient is the thermal pressure over three times the modulus there.", "Wavevectors q are in the reciprocal axes of the conventional cell."], "caution": "The crystal's structure or ground state is in some doubt; see the notes after the results.", "structure": {"cell": {"a": 3.308, "c": 19.602}, "sites": [["Mo", "3a", 0, 0, 0], ["Se", "3a", 0, 0, 0.2489], ["Se", "3a", 0, 0, 0.4178]], "relaxed_in": "r²SCAN+rVV10", "starting_structure": "a calculated one from the Open Quantum Materials Database"}, "values": {"mean_linear_expansion_at_300_K_1e-6_per_K": 8.0, "expansion_by_axis_at_300_K_1e-6_per_K": {"a": 6.9, "b": 6.9, "c": 10.4}, "thermal_pressure_by_axis_at_300_K_MPa_per_K": {"a": 1.7, "b": 1.7, "c": 0.62}, "compliances_at_0_K_per_TPa": {"S11 + S12": 4.51, "S13": -1.46, "S33": 24.7}, "mean_linear_expansion_by_temperature_1e-6_per_K": {"100 K": 5.6, "200 K": 7.5, "300 K": 8.0, "400 K": 8.3, "500 K": 8.4, "700 K": 8.5, "1000 K": 8.5, "1300 K": 8.5}, "mean_linear_expansion_from_300_to_1000_K_1e-6_per_K": 8.4, "fully_quasi_harmonic_expansion_at_300_K_1e-6_per_K": 8.5, "mean_gruneisen_parameter_at_300_K": 0.47, "mean_frequency_by_third_of_the_modes_cm-1": {"lowest": 114, "middle": 202, "highest": 296}, "gruneisen_parameter_by_third_of_the_modes": {"lowest": 0.7, "middle": 0.4, "highest": 0.3}, "part_of_mean_expansion_by_third_of_the_modes_1e-6_per_K": {"lowest": 4.4, "middle": 2.1, "highest": 1.5}, "thermal_pressure_at_300_K_MPa_per_K": 0.86, "zero_point_swelling_percent_of_volume": 0.29, "volume_at_300_K_Å3_per_atom": 20.81, "density_at_300_K_g_per_cm3": 6.75, "static_bulk_modulus_GPa": 37, "bulk_modulus_at_0_K_GPa": 36, "bulk_modulus_at_300_K_GPa": 34, "heat_capacity_at_constant_pressure_at_300_K_J_per_K_mol_atoms": 22.9, "specific_heat_at_300_K_J_per_g_K": 0.271, "calculated_wavevectors": [{"at": "Γ", "modes_as_cm-1_and_gruneisen_parameter": [[170, 0.38], [170, 0.38], [248, 0.45], [286, 0.21], [286, 0.21], [352, 0.16]]}, {"at": "q = (0, 0, 3/2)", "modes_as_cm-1_and_gruneisen_parameter": [[24, 7.0], [24, 7.0], [41, 8.0], [168, 0.2], [168, 0.2], [243, 0.16], [287, 0.23], [287, 0.23], [355, 0.23]]}, {"at": "q = (0, 1/5, 1)", "modes_as_cm-1_and_gruneisen_parameter": [[57, 2.4], [72, 1.1], [110, 0.4], [174, 0.21], [194, 0.41], [229, 0.28], [287, 0.25], [292, 0.26], [335, 0.24]]}, {"at": "q = (1/5, 0, 1/2)", "modes_as_cm-1_and_gruneisen_parameter": [[53, 1.5], [68, 0.3], [112, 0.6], [176, 0.38], [192, 0.29], [230, 0.35], [287, 0.24], [293, 0.29], [334, 0.22]]}, {"at": "q = (0, 2/5, 1/2)", "modes_as_cm-1_and_gruneisen_parameter": [[107, 0.5], [126, 0.9], [162, 0.3], [183, 0.29], [206, 0.34], [218, 0.3], [282, 0.28], [294, 0.33], [301, 0.31]]}, {"at": "q = (2/5, 0, 1)", "modes_as_cm-1_and_gruneisen_parameter": [[105, 0.3], [118, 0.2], [160, 0.1], [184, 0.36], [209, 0.51], [221, 0.49], [282, 0.28], [294, 0.31], [301, 0.3]]}, {"at": "q = (1/5, 1/5, 0)", "modes_as_cm-1_and_gruneisen_parameter": [[105, 0.8], [118, 0.5], [145, 0.5], [188, 0.4], [203, 0.21], [214, 0.3], [286, 0.33], [294, 0.31], [307, 0.27]]}, {"at": "q = (1/5, 1/5, 3/2)", "modes_as_cm-1_and_gruneisen_parameter": [[100, 0.5], [119, 0.5], [141, 0.1], [187, 0.27], [209, 0.58], [217, 0.43], [285, 0.27], [293, 0.29], [307, 0.29]]}, {"at": "q = (2/5, 1/5, 1/2)", "modes_as_cm-1_and_gruneisen_parameter": [[131, 0.4], [137, 0.5], [153, 0.2], [196, 0.33], [203, 0.41], [214, 0.46], [279, 0.34], [290, 0.32], [297, 0.31]]}, {"at": "q = (1/5, 2/5, 1)", "modes_as_cm-1_and_gruneisen_parameter": [[129, 0.2], [138, 0.5], [155, 0.4], [199, 0.48], [202, 0.37], [213, 0.39], [278, 0.3], [290, 0.32], [297, 0.33]]}]}, "measured": ["Measured on MoSe2 (2H, P63/mmc): bulk modulus 45.7 GPa (high-pressure X-ray diffraction).", "Measured on MoSe2 (P63/mmc): bulk modulus 45.7 GPa.", "Measured on MoSe2 (hexagonal, P63/mmc): density 6.9 g/cm³ (298 K).", "Measured on MoSe2 (P63/mmc): density 6.9 g/cm³.", "Measured on MoSe2 (P63/mmc): heat capacity 68.61 J/(mol K) (298.15 K, adiabatic calorimetry).", "Measured on MoSe2 (P63/mmc): heat capacity 23.528 J/(K·mol of atoms) (298.15 K).", "Measured on MoSe2 (P63/mmc): heat capacity 70.6 J/(mol K) (298.15 K).", "Measured on MoSe2 (P63/mmc): linear thermal expansion coefficient 7.2 10⁻⁶/K (in the basal plane, 293 to 1073 K, X-ray diffraction)."], "ground_state": {"method": "r²SCAN+rVV10", "program": "dft", "energy_above_hull_meV_per_atom": 0, "magnetic_order": "none"}, "notes_on_the_results": {"notes": ["As a check, a set that samples the zone more coarsely (the 8 distinct wavevectors of a superlattice 13.2 Å across, in supercells of up to 12 atoms) gives a mean coefficient of 8.0 × 10⁻⁶/K and a mean Grüneisen parameter of 0.47. Along an axis the two sets' coefficients differ by up to 0.3 × 10⁻⁶/K.", "In the coarser set of wavevectors, the Grüneisen parameters of the groups of modes differ by up to 0.01, and their mean frequencies by up to 1%.", "No mode at these wavevectors has a negative Grüneisen parameter.", "In DFT the crystal has no imaginary mode at the wavevectors that were calculated for these numbers, at the volume that it has at rest. It is stable throughout the zone in the learned potentials PET-OMAD and PET-MAD, on structures that the potentials relaxed and DFT didn't.", "A separate calculation of its harmonic spectrum, by frozen waves, found no imaginary mode at its own wavevectors.", "The remaining notes are on the crystal's structure and ground state.", "At its size, the gap in r²SCAN+rVV10 is typically 20 to 40% too narrow, by our tests, and can be under half the real one."]}, "run_times": {"this_property": ["The learned potential PET-OMAD, relaxation, and quasi-harmonic phonons in supercells (3-atom unit cell): 22 s on 4 vCPUs (AMD EPYC).", "The learned potential PET-MAD, relaxation, and quasi-harmonic phonons in supercells (3-atom unit cell): 28 s on 4 vCPUs (AMD EPYC).", "The learned potential PET-OMat, relaxation (3 atoms): 10 s on 4 vCPUs (AMD EPYC).", "r²SCAN+rVV10 single point, 98 runs: from 5 s (3 atoms, 432 k-points) to 30 s (6 atoms, 192 k-points) on 4 vCPUs (AMD EPYC), summing to 30 min.", "r²SCAN+rVV10 single point, 264 runs: from 10 s (12 atoms, 96 k-points) to 69 s (30 atoms, 40 k-points) on 16 vCPUs, summing to 1.9 h.", "Together these used 33 vCPU-hours."]}}